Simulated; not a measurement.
{"formula": "BaNiCuGe2", "space_group": "I-4m2", "property": "electric field gradients and quadrupole couplings", "method": {"name": "r²SCAN", "program": "our DFT code", "known_error": "In our tests on 74 crystals, 83 quadrupole couplings of various elements lay typically 10% from the measured ones, and within 25% four times in five, though small ones can be far off."}, "notes": ["The gradients are for atoms at rest. Vzz is the tensor's principal value of largest size. A coupling is the size of eQVzz/h, for the isotope's tabulated quadrupole moment Q (Stone, IAEA, INDC(NDS)-0833, 2021).", "The gradient at Ni is less sure than the known error says. In our repeats of gradients over 0.3 × 10²¹ V/m² that passed our other checks, our DFT code's and VASP's sizes differed by over a quarter at 17 of 48 sites of Ni and 12 of 44 of Ir, against 4% of all others."], "caution": "Some of these results are doubtful; see the notes after them.", "values": {"sites": {"Ba": {"Vzz_1e21_V_per_m2": -5.47, "asymmetry": 0.0, "isotope": "137Ba", "quadrupole_coupling_size_MHz": 31.2, "highest_NQR_line_MHz": 15.6}, "Ni": {"Vzz_1e21_V_per_m2": 0.58, "asymmetry": 0.0, "isotope": "61Ni", "quadrupole_coupling_size_MHz": 2.28, "highest_NQR_line_MHz": 1.14}, "Cu": {"Vzz_1e21_V_per_m2": 1.35, "asymmetry": 0.0, "Vzz_axis": "along c", "isotope": "63Cu", "quadrupole_coupling_size_MHz": 7.17, "highest_NQR_line_MHz": 3.59}, "Ge": {"Vzz_1e21_V_per_m2": 9.03, "asymmetry": 0.3, "isotope": "73Ge", "quadrupole_coupling_size_MHz": 42.8, "highest_NQR_line_MHz": 7.08}}}, "structure": {"cell": {"a": 4.223, "c": 11.564}, "sites": [["Ba", "2a", 0, 0, 0], ["Ni", "2c", 0, 0.5, 0.25], ["Cu", "2d", 0, 0.5, 0.75], ["Ge", "4e", 0, 0, 0.345]], "relaxed_in": "r²SCAN", "starting_structure": "a calculated one from the Alexandria database"}, "ground_state": {"method": "r²SCAN", "program": "our DFT code", "energy_above_hull_meV_per_atom": 62, "magnetic_order": "none"}, "notes_on_the_results": {"notes": ["By Löwdin's projections, Cu's d orbitals hold 9.67 electrons, and dxy + dx²−y² − (dxz + dyz)/2 − dz² is −0.03, with z along the axis of Vzz. These counts move charge from anions to cations, so they compare only between sites with like neighbours, and to about 0.03 electron. A positive imbalance makes Vzz more positive, but uneven p orbitals, which aren't counted, often outweigh it.", "At Ba, Ni and Ge, a coarser mesh of k-points may change the gradient by up to a quarter, or by 0.04 × 10²¹ V/m² where it is small."]}, "run_times": {"this_property": ["Our DFT code, r²SCAN single point with electric field gradients, 2 runs (5 atoms): 41 s (1,944 k-points) and 69 s (4,000 k-points) on 4 vCPUs (AMD EPYC).", "Our DFT code, r²SCAN single point (5 atoms, 864 k-points): 25 s on 4 vCPUs (AMD EPYC).", "Together these used 9.0 vCPU-minutes."]}}